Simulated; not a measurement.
{"formula": "Mg2Ni3Al", "space_group": "P6_3/mmc", "property": "plasma frequency and Fermi velocity", "method": {"name": "r²SCAN", "program": "The DFT code and BoltzTraP2 26.3.1", "known_error": "In our tests on 28 metals, its plasma frequencies missed the measured ones by 13% in the median and were mostly too high, most of all in the magnets Fe and FeSn, at 1.7 and 2.6 times the measured."}, "notes": ["BoltzTraP2 interpolated the bands from 4536 irreducible k-points. The sums over the Fermi surface are at 300 K, without spin–orbit coupling. The plasma frequency is Drude's, unscreened. All electrons are taken to have one mean free path λ, which isn't calculated. Correlations that make electrons heavier are left out."], "structure": {"cell": {"a": 4.978, "c": 7.538}, "sites": [["Mg", "4f", "1/3", "2/3", 0.0662], ["Ni", "6h", 0.8274, 0.6548, 0.25], ["Al", "2a", 0, 0, 0]], "relaxed_in": "r²SCAN", "starting_structure": "a calculated one from the Open Quantum Materials Database"}, "values": {"plasma_frequency_eV": 4.77, "rms_fermi_velocity_1e5_m_per_s": 5.19, "resistivity_times_mean_free_path_1e-16_ohm_m2": 11.6, "lowest_plasma_frequency_eV": 3.73, "highest_plasma_frequency_eV": 6.36, "resistivity_times_mean_free_path_along_best_axis_1e-16_ohm_m2": 6.66, "resistivity_times_mean_free_path_along_worst_axis_1e-16_ohm_m2": 18.4}, "ground_state": {"method": "r²SCAN", "program": "dft", "energy_above_hull_meV_per_atom": 0, "magnetic_order": "none"}, "notes_on_the_results": {"notes": ["The plasma frequency is 3.73 eV in the ab plane and 6.36 along c, with a root mean square of 4.77. On their own k-mesh, these sums have 0.44 states per eV and atom at the Fermi level.", "The resistivity times λ is 18.4 × 10⁻¹⁶ Ω m² in the ab plane and 6.66 along c, with a harmonic mean of 11.6."]}, "run_times": {"this_property": ["r²SCAN single point with band energies (12 atoms, 384 k-points, bands at 56 k-points): 18 s on 4 vCPUs (AMD EPYC).", "r²SCAN single point with band energies, 15 runs (12 atoms, 384 k-points): from 11 s (bands at 280 k-points) to 27 s (bands at 320 k-points) on 16 vCPUs (AMD EPYC), summing to 4.4 min.", "BoltzTraP2, band interpolation and Boltzmann transport, 5 runs (12 atoms, 8 bands): from 7 s (56 irreducible k-points) to 34 s (1,729 irreducible k-points) on 4 vCPUs (AMD EPYC), summing to 69 s.", "BoltzTraP2, band interpolation and Boltzmann transport (12 atoms, 8 bands, 4,536 irreducible k-points): 3.1 min on 32 vCPUs (AMD EPYC).", "Together these used 2.9 vCPU-hours."]}}